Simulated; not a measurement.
{"formula": "V2Ru3Si", "space_group": "Cmmm", "property": "Bader charges", "method": {"name": "r²SCAN, with Bader's analysis of the density", "program": "our DFT code", "known_error": "In our tests on over 100 crystals, our DFT code's and VASP's mean charges of an element differed by 0.01 e in the median, and by about 0.3 e at most, in perchlorates, where our DFT code's match a calculation with all the electrons."}, "notes": ["Sites are numbered by element in the order of the structure's list, and are given only where an element's atoms differ by 0.05 e or more.", "A Bader charge is not an oxidation state: in a salt it's usually smaller, and in an alloy it also counts how the atoms share the space.", "Our own script averages the atoms' charges, and gives any maximum of the density on a bond between two like atoms of a non-metal or metalloid to those atoms.", "Electrons between the atoms, as in an electride, count as an atom's unless the density has a maximum there.", "The remaining notes are on the crystal's structure and ground state.", "r²SCAN can give a metal moments that are too large, or that the real one lacks, and can choose the wrong order."], "structure": {"cell": {"a": 4.172, "b": 12.523, "c": 5.987}, "sites": [["V", "2a", 0, 0, 0], ["V", "2d", 0, 0, 0.5], ["V", "4i", 0, 0.3333, 0], ["Ru", "4l", 0, 0.5, 0.2578], ["Ru", "8n", 0, 0.1694, 0.2615], ["Si", "4j", 0, 0.337, 0.5]], "relaxed_in": "r²SCAN", "starting_structure": "a calculated one from the Alexandria database"}, "values": {"mean_charges_e": {"V": 1.14, "Ru": -0.93, "Si": 0.53}, "charges_of_unlike_sites_e": {"V1": 1.1, "V2": 1.19, "V3": 1.13, "Ru1": -0.99, "Ru2": -0.91}, "mean_basin_volumes_Å3": {"V": 9.2, "Ru": 16.5, "Si": 10.5}}, "ground_state": {"method": "r²SCAN", "program": "our DFT code", "energy_above_hull_meV_per_atom": 23, "magnetic_order": "ferromagnetic"}, "run_times": {"this_property": ["Our DFT code, r²SCAN single point with Bader charges (12 atoms, 576 k-points, spin-polarised): 48 s on 16 vCPUs (AMD EPYC)."]}}